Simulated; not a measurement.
{"formula": "Bi2ZnZrO6", "space_group": "R3", "property": "Bader charges", "method": {"name": "r²SCAN, with Bader's analysis of the density", "program": "our DFT code", "known_error": "In our tests on over 100 crystals, our DFT code's and VASP's mean charges of an element differed by 0.01 e in the median, and by about 0.3 e at most, in perchlorates, where our DFT code's match a calculation with all the electrons."}, "notes": ["A Bader charge is not an oxidation state: in a salt it's usually smaller, and in an alloy it also counts how the atoms share the space.", "Our own script averages the atoms' charges, and gives any maximum of the density on a bond between two like atoms of a non-metal or metalloid to those atoms.", "The values leave out spin–orbit coupling.", "The remaining notes are on the crystal's structure and ground state.", "With spin–orbit coupling a gap in r²SCAN is usually too narrow, so it needn't be nearer the real one than the gap without."], "structure": {"cell": {"a": 5.761, "c": 14.417}, "sites": [["Bi", "3a", 0, 0, 0], ["Bi", "3a", 0, 0, 0.4999], ["Zn", "3a", 0, 0, 0.2215], ["Zr", "3a", 0, 0, 0.7154], ["O", "9b", 0.0991, 0.3549, 0.7763], ["O", "9b", 0.0974, 0.7345, 0.2766]], "relaxed_in": "r²SCAN", "starting_structure": "a calculated one from the Alexandria database"}, "values": {"mean_charges_e": {"Bi": 1.92, "Zn": 1.37, "Zr": 2.6, "O": -1.3}, "mean_basin_volumes_Å3": {"Bi": 18.8, "Zn": 9.5, "Zr": 10.3, "O": 13.5}}, "ground_state": {"method": "r²SCAN", "program": "our DFT code", "energy_above_hull_meV_per_atom": 74, "magnetic_order": "none"}, "notes_on_the_results": {"notes": ["The remaining notes are on the crystal's structure and ground state.", "Without spin–orbit coupling, a wide gap in r²SCAN of an oxide of Bi is typically within about 10% of the measured edge of absorption."]}, "run_times": {"this_property": ["Our DFT code, r²SCAN single point with Bader charges (10 atoms, 7×7×7 k-mesh): 18 s on 4 vCPUs (AMD EPYC)."]}}